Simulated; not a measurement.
{"formula": "C13H19NO5", "space_group": "P2_1", "property": "effective masses", "method": {"name": "r²SCAN+rVV10 without spin–orbit coupling or phonons, as the bare bands' conductivity masses, averaged over each edge's carriers at 300 K", "program": "The DFT code and BoltzTraP2 26.3.1"}, "notes": ["A carrier's mass is the harmonic mean over directions.", "The distance to the next band is the least at one k-point, among the states within 0.1 eV of the edge.", "A density-of-states mass gives the effective density of states at 300 K, and can lie under the conductivity mass where a band isn't parabolic.", "Values are capped at 50 mₑ. A heavier mass is only rough, and the interpolation's noise can make it far too light.", "Coordinates of k are in the reciprocal axes of the conventional cell.", "The remaining notes are on the crystal's structure and ground state.", "In a crystal of molecules, the gap in r²SCAN+rVV10 was typically 35 to 45% narrower than by G₀W₀ in our tests."], "structure": {"cell": {"a": 5.403, "b": 8.254, "c": 14.427, "beta": 95.42}, "sites": [["C", "2a", 0.0347, 0, 0.131], ["C", "2a", 0.0237, 0.3125, 0.6189], ["C", "2a", 0.0768, 0.8977, 0.0471], ["C", "2a", 0.0806, 0.7214, 0.3321], ["C", "2a", 0.0935, 0.5898, 0.6651], ["C", "2a", 0.113, 0.4671, 0.5856], ["C", "2a", 0.1533, 0.0842, 0.2891], ["C", "2a", 0.1275, 0.4137, 0.0319], ["C", "2a", 0.214, 0.6736, 0.2539], ["C", "2a", 0.2338, 0.8584, 0.6904], ["C", "2a", 0.3416, 0.8308, 0.2241], ["C", "2a", 0.3302, 0.2903, 0.0278], ["C", "2a", 0.408, 0.3602, 0.4918], ["H", "2a", -0.0042, 0.5087, 0.5235], ["H", "2a", 0.0528, 0.4013, 0.0991], ["H", "2a", 0.1038, 0.7709, 0.0658], ["H", "2a", 0.0837, 0.6279, 0.1972], ["H", "2a", 0.1307, 0.8715, 0.7518], ["H", "2a", 0.1789, 0.2051, 0.2606], ["H", "2a", 0.2176, 0.5325, 0.031], ["H", "2a", 0.2518, 0.9405, 0.0233], ["H", "2a", 0.2485, 0.5656, 0.718], ["H", "2a", 0.2366, 0.9746, 0.6546], ["H", "2a", 0.3075, 0.0594, 0.3415], ["H", "2a", 0.3094, 0.4038, 0.4266], ["H", "2a", 0.3551, 0.5803, 0.2702], ["H", "2a", 0.3445, 0.2367, 0.5048], ["H", "2a", 0.4309, 0.8099, 0.1605], ["H", "2a", 0.3818, 0.7092, 0.8976], ["H", "2a", 0.4236, 0.8208, 0.7142], ["H", "2a", 0.3926, 0.857, 0.5132], ["H", "2a", 0.4848, 0.8629, 0.2792], ["O", "2a", 0.1077, 0.6185, 0.8759], ["O", "2a", 0.1202, 0.7453, 0.6258], ["O", "2a", 0.3613, 0.2069, 0.9602], ["O", "2a", 0.3652, 0.4646, 0.5668], ["O", "2a", 0.4761, 0.2838, 0.1073], ["N", "2a", 0.1692, 0.9681, 0.2124]], "relaxed_in": "r²SCAN+rVV10", "starting_structure": "a measured one from the Crystallography Open Database"}, "values": {"electron_mass_mₑ": 5.6, "electron_masses_by_direction_mₑ": {"along b": 2.4, "at 2° from a": 8.7, "at 2° from the normal to the ab plane": "over 50"}, "electron_density_of_states_mass_mₑ": 6.6, "effective_density_of_conduction_states_at_300_K_per_cm3": 4.2e+20, "conduction_bottom_at": "near k = (0.33, 0, −0.22)", "distance_to_the_next_conduction_band_eV": 0.02, "hole_mass_mₑ": 11, "hole_masses_by_direction_mₑ": {"along b": 3.8, "at 7° from the normal to the ab plane": "over 50", "at 7° from a": "over 50"}, "hole_density_of_states_mass_mₑ": 9.6, "effective_density_of_valence_states_at_300_K_per_cm3": 7.5e+20, "valence_top_at": "Γ", "distance_to_the_next_valence_band_eV": 0.02}, "ground_state": {"method": "r²SCAN+rVV10", "program": "dft", "energy_above_hull_meV_per_atom": 239, "magnetic_order": "none"}, "notes_on_the_results": {"notes": ["Electrons, whose edge lies at a point near k = (0.33, 0, −0.22): 2.43 mₑ along b, 8.68 at 2° from a and 89 at 2° from the normal to the ab plane, with a harmonic mean of 5.58. Their density-of-states mass, with all bands and valleys, is 6.56 mₑ. At the edge's own wavevector, the next band lies 0.21 eV higher. Among the states within 0.1 eV of the edge, that vertical distance falls to about 0.02 eV.", "The valence band comes within 0.02 eV of its top at a point near k = (0.33, 0, −0.22) too.", "Holes, whose edge lies at Γ: 3.82 mₑ along b, 98 at 7° from the normal to the ab plane and 310 at 7° from a, with a harmonic mean of 10.9. Their band comes within 0.02 eV of that edge at a point near k = (0.33, 0, −0.22), where the gap counts as direct. Their density-of-states mass, with all bands and valleys, is 9.65 mₑ. At the edge's own wavevector, the next band lies 0.18 eV lower. Among the states within 0.1 eV of the edge, that vertical distance falls to about 0.02 eV.", "The remaining notes are on the crystal's structure and ground state.", "Its volume ends 6% smaller than in the measured structure from which it began. The calculation leaves out thermal and zero-point expansion."], "on_the_method": {"known_error": "We have no test on crystals of molecules or on bands as narrow as its electrons' and holes', whose masses depend strongly on the functional, and whose real carriers often hop as small polarons."}}, "run_times": {"this_property": ["r²SCAN+rVV10 single point with band energies, 6 runs (76 atoms, 16 k-points): from 26 s (bands at 1 k-point) to 3.3 min (bands at 320 k-points) on 16 vCPUs, summing to 7.5 min.", "BoltzTraP2, band interpolation and Boltzmann transport (76 atoms, 8 bands, 362 irreducible k-points): 3 s on 4 vCPUs (AMD EPYC).", "Together these used 2.0 vCPU-hours."]}}